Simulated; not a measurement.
{"material": "amorphous Si₂N₂O", "defect": "Sc in place of Si", "method": "These results are calculated by density functional theory, in the hybrid HSE06 unless a key names another functional. The film is modelled by 6 periodic cells, with no surface, which were chosen from 32 for a low energy, a wide gap and few dangling bonds. First the learned potential PET-MAD-S 1.6 quenched 1 from the melt at about 60 K/ps, with springs to keep hot anions from pairing; learned NEP potentials quenched 5 from the melt at about 4 K/ps and a chosen density, with springs against gas molecules, and the learned PET-MAD-S 1.6 annealed those. r²SCAN then aged each by keeping whichever of over 100 local disturbances lowered it, and r²SCAN+rVV10 relaxed it to zero stress. Plain r²SCAN then relaxed its atoms once more. Each site is a random Si atom of a cell. The film only relaxes about the defect, and isn't melted or annealed with it, so an impurity that was there during growth may be bonded otherwise. Our plane-wave PAW DFT code relaxed each charge at fixed volume and spin, first in r²SCAN (500 eV) from distorted starts and from the neighbouring charges' structures, and then in HSE06 (450 eV) from the best of those, at the k-point (¼, ¼, ¼), with Γ too for the band edges. Spin–orbit coupling and zero-point motion are left out. Charged cells have Kumagai and Oba's correction, and vertical levels that of Gake et al., both in our own code, with the film's dielectric constants from perturbation theory in r²SCAN, at Γ in one to three of its cells.", "known_error": "In our tests, mostly on vacancies, H and main-group guests in oxides and nitrides, a site's thermodynamic level in HSE06 moved by 0.05 eV in VASP at the same structures (root mean square), by 0.2 in a cell four times as large, and by 0.2 with 60% more starts, which moved a mean of six sites by 0.1. Most hardly moved, and a few by 1 eV or more. Those starts moved HSE06's vertical levels by 0.4 eV, and formation energies in both HSE06 and r²SCAN by 0.2, apart from two sites in Si₃N₄. Where we compared them, HSE06's gaps of such cells lay from about 1.5 eV under measured ones (SiO₂ and AlN) to about 1 over (Nb₂O₅), so whether a level near an edge is in a real film's gap isn't settled.", "check_against_measurements": "We found no measured level of an identified defect in an amorphous nitride. In HSE06, eleven vertical levels in amorphous oxides were 0.9 eV from measured absorption, photoemission and detrapping energies (root mean square), which misses our bar of 0.6, though an absorption also has the attraction that these leave out. The error in a change was 1.2 eV, against 2.1 for predicting none. HSE06's thermodynamic levels in two silicate glasses failed against redox potentials in melts: under 80% of pairs were in order, and changes were worse than predicting none. A melt compensates each charge and these cells don't, and the errors follow the defect's charge, by about 1 eV for each unit.", "definitions": "A level is the Fermi level at which two relaxed charges are equal in energy, whatever barrier lies between them. A vertical level keeps the atoms of its first charge, and has no attraction between electron and hole. Each method's edges are its own highest filled and lowest empty levels of the same cell with nothing added. They can be tail states, and they and the film's own traps can lie on the miscoordinated atoms that a fast quench leaves. U is the level at which a charge gains an electron less that at which it loses one. It is given only at sites where every carrier is on or beside the defect, and the spin on the Sc changes in both steps with no bond between anions made or broken, so its mean needn't be the difference of the mean levels. A carrier counts as spread if under about half of it lies in a sphere of 15 atoms' volume. So small a cell can't hold a shallow, hydrogen-like state. A state with no unpaired electron is spin-restricted. Each method has its own state of each charge, which is the lowest that it found, except that one with a spread carrier has to be 0.7 eV lower to count, and one with a carrier trapped elsewhere 0.5 eV. Charges that weren't tried can be lower, as the film itself can trap further carriers. A bond is any contact within 0.45 Å of the covalent radii's sum that no third atom bridges at over 80°. Formation energies have the Fermi level at the method's own valence edge, and exchange atoms with hcp Sc and Si. They leave out what the glass itself gained, where undoing the defect shows a gain. If the Sc held all the change, its formal valence would be the charge plus 4. An atom's spin or share is that in its Voronoi cell.", "charges_tried": ["0", "−1"], "site": "4 of 6", "place_angstrom": [0.96, 9.08, 2.88], "bonds_of_the_Si_that_was_there_in_r2scan": "N at 1.72, N at 1.75, N at 1.76, N at 1.79 Å", "the_host_cells_atoms_by_number_of_bonds_in_r2scan": {"N": {"2": 1, "3": 42, "4": 1}, "O": {"2": 21, "3": 1}, "Si": {"4": 43, "5": 1}}, "structure_before_relaxing_made_from_the_r2scan_host": {"lattice_angstrom": [[10.914, -0.054, 0.13], [-0.053, 10.966, 0.241], [0.13, 0.241, 10.804]], "positions_angstrom": {"N1": [7.07, 7.89, 7.65], "N2": [8.35, 8.56, 3.06], "N3": [9.15, 5.31, 3.82], "N4": [4.66, 2.95, 1.29], "N5": [0.16, 7.31, 9.92], "N6": [0.18, 7.77, 3.77], "N7": [9.4, 1.36, 2.13], "N8": [4.72, 7.59, 9.45], "N9": [7.15, 4.11, 5.3], "N10": [1.96, 6.48, 0.44], "N11": [10.13, 6.5, 1.86], "N12": [2.48, 6.41, 8.42], "N13": [0.32, 10.53, 9.38], "N14": [7.04, 9.57, 5.29], "N15": [10.69, 0.41, 7.08], "N16": [4.58, 2.88, 9.33], "N17": [0.65, 8.8, 1.21], "N18": [1.11, 5.06, 3.79], "N19": [4.57, 0.67, 7.57], "N20": [6.7, 1.43, 5.86], "N21": [6.26, 9.37, 9.93], "N22": [10.74, 10.15, 3.73], "N23": [9.74, 8.45, 8.15], "N24": [2.72, 9.41, 2.91], "N25": [6.81, 4.29, 10.28], "N26": [9.08, 0.67, 4.9], "N27": [0.22, 2.04, 4.36], "N28": [8.83, 8.58, 10.92], "N29": [4.14, 2.86, 6.56], "N30": [2.09, 1.67, 8.58], "N31": [4.63, 4.91, 4.65], "N32": [6.81, 4.12, 2.55], "N33": [9.22, 5.74, 6.67], "N34": [9.28, 2.9, 6.58], "N35": [4.42, 7.42, 1.33], "N36": [1.86, 0.17, 0.3], "N37": [9.03, 4.03, 0.93], "N38": [4.16, 11.0, 5.42], "N39": [3.83, 0.69, 2.48], "N40": [4.1, 5.25, 10.42], "N41": [7.07, 0.14, 3.15], "N42": [5.15, 9.08, 3.41], "N43": [2.75, 3.19, 3.56], "N44": [4.99, 5.14, 7.8], "O45": [4.12, 9.87, 0.55], "O46": [9.26, 8.27, 5.68], "O47": [2.71, 5.19, 6.16], "O48": [7.08, 1.91, 0.96], "O49": [8.5, 10.62, 9.13], "O50": [2.2, 10.32, 7.25], "O51": [0.53, 4.55, 7.42], "O52": [0.39, 3.21, 2.02], "O53": [0.66, 7.03, 6.59], "O54": [3.16, 6.91, 3.8], "O55": [2.4, 3.08, 10.89], "O56": [7.64, 10.5, 0.95], "O57": [7.62, 6.35, 1.67], "O58": [9.33, 3.99, 8.99], "O59": [6.92, 3.19, 7.84], "O60": [5.27, 2.46, 3.88], "O61": [7.24, 6.82, 5.12], "O62": [8.61, 6.26, 9.69], "O63": [4.64, 9.01, 7.33], "O64": [10.91, 2.27, 10.65], "O65": [2.31, 8.95, 9.78], "O66": [3.49, 5.1, 2.18], "Si67": [10.14, 1.57, 5.9], "Si68": [4.92, 8.69, 10.79], "Si69": [10.18, 0.81, 3.57], "Si70": [3.12, 10.66, 1.51], "Si71": [9.83, 4.28, 7.47], "Si72": [10.1, 2.67, 1.21], "Si73": [4.06, 10.4, 3.85], "Si74": [8.49, 4.71, 10.17], "Si75": [4.24, 4.56, 6.29], "Si76": [7.34, 8.14, 6.09], "Si77": [5.95, 3.99, 4.05], "Si78": [0.45, 7.12, 0.78], "Si79": [3.76, 2.05, 8.1], "Si80": [3.02, 5.13, 3.75], "Si81": [7.46, 0.29, 4.84], "Si82": [9.49, 7.61, 9.65], "Si83": [1.08, 3.31, 3.5], "Si84": [1.27, 9.93, 10.63], "Si85": [4.96, 1.43, 6.0], "Si86": [6.85, 9.4, 3.58], "Si87": [3.91, 3.59, 10.72], "Si88": [3.82, 10.33, 7.02], "Si89": [7.53, 2.85, 6.39], "Si90": [4.01, 2.37, 2.79], "Si91": [1.83, 7.37, 9.63], "Si92": [4.12, 6.09, 8.93], "Si93": [8.19, 5.49, 5.26], "Si94": [9.91, 10.19, 8.44], "Si95": [7.82, 0.76, 1.75], "Si96": [9.74, 8.76, 4.12], "Si97": [5.79, 8.5, 8.45], "Si98": [8.3, 4.97, 2.28], "Si99": [8.69, 7.56, 1.66], "Si100": [5.88, 3.93, 8.82], "Si101": [3.5, 6.02, 0.91], "Si102": [1.57, 5.78, 7.13], "Si103": [6.31, 3.32, 1.07], "Si104": [1.55, 1.88, 10.25], "Si105": [3.93, 7.98, 2.88], "Si106": [10.0, 7.32, 6.88], "Si107": [7.79, 9.88, 10.4], "Si108": [1.26, 0.34, 7.84], "Si109": [10.73, 6.05, 3.49], "Sc110": [0.96, 9.08, 2.88]}}, "gap_in_hse06_ev": 4.78, "gap_in_r2scan_ev": 3.81, "levels": [{"charges": "0/−1", "above_valence_edge_in_hse06_ev": 0.62, "below_conduction_edge_in_hse06_ev": 4.16, "above_valence_edge_in_r2scan_ev": 0.11, "notes_on_hse06": ["Here the spin changes on the atoms beside the Sc, and hardly on the Sc itself."]}], "vertical_levels": [{"from_charge": "0", "to_charge": "−1", "above_valence_edge_in_hse06_ev": 1.94, "below_conduction_edge_in_hse06_ev": 2.84}], "states_in_hse06": [{"charge": "0", "unpaired_electrons": 1, "carriers": "on or beside the defect", "lowest_of_the_charges_tried_at_fermi_levels": "below 0.62 eV", "formation_energy_in_r2scan_ev": 0.36, "bonds_of_the_added_Sc": "N at 2.00, N at 2.02, N at 2.03, N at 2.09, O at 2.79 Å", "atoms_with_most_spin": [{"atom": "N6", "spin": 0.53, "from_the_added_atom_angstrom": 2.1, "bonds": "Si at 1.70, Si at 1.73, Sc at 2.09 Å"}, {"atom": "N11", "spin": 0.37, "from_the_added_atom_angstrom": 3.2, "bonds": "Si at 1.69, Si at 1.78, Si at 1.83 Å"}], "other_minima": [{"uncorrected_energy_over_this_in_hse06_ev": -0.38, "unpaired_electrons": 1, "carriers": "some trapped elsewhere in the film"}], "unpaired_electrons_tried_in_either_method": [1], "starts": {"HSE06": 4, "r²SCAN": 9}, "largest_force_ev_per_angstrom": 0.041, "relaxed_positions_of_atoms_that_moved_over_0.15_angstrom": {"N3": [9.11, 5.12, 3.82], "N6": [-0.11, 7.52, 3.95], "N11": [10.24, 6.59, 2.02], "N22": [10.56, 10.09, 3.91], "N24": [3.06, 9.49, 2.8], "N26": [9.01, 0.81, 4.94], "N39": [4.01, 0.72, 2.38], "N42": [5.3, 8.99, 3.45], "O54": [3.06, 7.0, 3.66], "Si73": [4.26, 10.42, 3.75], "Si109": [10.66, 5.85, 3.58], "Sc110": [1.16, 8.96, 3.11]}}, {"charge": "−1", "unpaired_electrons": 0, "lowest_of_the_charges_tried_at_fermi_levels": "above 0.62 eV", "formation_energy_in_r2scan_ev": 0.47, "correction_included_in_hse06_ev": 0.15, "bonds_of_the_added_Sc": "N at 2.04, N at 2.04, N at 2.05, N at 2.30, O at 2.59, N at 2.65 Å", "other_minima": [{"uncorrected_energy_over_this_in_hse06_ev": 0.05, "unpaired_electrons": 0}], "unpaired_electrons_tried_in_either_method": [0], "starts": {"HSE06": 2, "r²SCAN": 7}, "largest_force_ev_per_angstrom": 0.011, "relaxed_positions_of_atoms_that_moved_over_0.15_angstrom": {"N3": [9.08, 5.13, 3.81], "N5": [0.15, 7.11, 10.01], "N6": [-0.31, 7.46, 4.56], "N11": [10.35, 6.79, 2.2], "N12": [2.51, 6.26, 8.53], "N22": [10.57, 10.01, 3.86], "N24": [2.89, 9.48, 2.88], "O46": [9.03, 8.56, 5.9], "O53": [0.78, 7.0, 6.8], "O54": [2.94, 7.01, 3.68], "O57": [7.83, 6.31, 1.63], "O65": [2.24, 8.88, 9.65], "Si96": [9.54, 8.75, 4.3], "Si106": [10.15, 7.35, 6.59], "Si109": [10.61, 5.95, 3.74], "Sc110": [1.04, 8.67, 3.13]}}]}